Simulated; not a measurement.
{"formula": "SrAl2Te2Se2", "space_group": "Cccm", "property": "lattice thermal conductivity", "of": {"temperature_K": 300}, "method": {"name": "the phonons' Boltzmann equation with three-phonon, four-phonon and isotope scattering, and wave-like tunnelling between branches, on forces from r²SCAN+rVV10", "program": "The DFT code, phono3py 4.13 and FourPhonon 1.3, with our own scripts for the force constants", "known_error": "In our test of r²SCAN near 300 K on 44 crystals that are bonded in three dimensions, it lay typically 13% above single crystals' measured values and 50% above polycrystals', and one in ten was off by a factor of 2."}, "notes": ["Te and Se are ordered here on sites with like surroundings, over which a real sample may mix them at random. The conductivity is the ordered model's. Scattering by disorder is left out, so the disordered alloy's may be several times lower, above all where it mixes unlike masses.", "The conductivity is a mean over directions, for the perfect lattice as it is at 0 K, whether or not that survives to this temperature.", "The force constants were fitted to the forces in 100 randomly displaced supercells, with Born charges found by perturbation theory with r²SCAN.", "The strongest bonds set the cubic forces' share, which says little of a loosely held atom.", "The carriers' medians are weighted by the heat that each mode carries, and that of the free path needn't be the product of the other two. These medians follow whichever modes still carry the heat, so more scattering can raise them.", "The carriers' speed along a direction is only its part that way, and the figures that name no direction are of the mean.", "Branches are counted from the lowest at each wavevector.", "The phonons' mesh has 550 wavevectors, and a listed mode's share of the heat is that of all its equivalent wavevectors together. The modes nearest Γ also stand for the longer waves that the mesh misses, so their shares, and those of the lowest frequencies, depend on the mesh. The four-phonon rates are sampled at random, so the lifetime and share of a mode that is scattered mostly that way can be far off.", "Tunnelling between branches is in the conductivity, and is left out of the shares of the heat and of the medians.", "Wavevectors q are in the reciprocal axes of the conventional cell.", "The values leave out spin–orbit coupling.", "The remaining notes are on the crystal's structure and ground state.", "The gap in r²SCAN+rVV10 is typically 20 to 30% too narrow, by our tests."], "values": {"conductivity_W_per_m_K": 1.2, "conductivity_by_axis_W_per_m_K": {"a": 1.9, "b": 0.85, "c": 0.81}, "isotopically_pure_conductivity_W_per_m_K": 1.2, "conductivity_in_100_nm_grains_W_per_m_K": 0.94, "conductivity_by_axis_within_one_100_nm_grain_W_per_m_K": {"a": 1.5, "b": 0.72, "c": 0.63}, "frequency_below_which_heat_is_carried_in_100_nm_grains_cm-1": {"50%": 45, "90%": 336}, "percent_of_heat_by_the_lowest_three_branches_in_100_nm_grains": 43, "lattice_thermal_diffusivity_mm2_per_s": 0.92, "isochoric_heat_capacity_MJ_per_m3_K": 1.28, "heat_carriers": {"median_free_path_nm": 9.9, "median_speed_km_per_s": 1.8, "median_lifetime_ps": 5.7, "percent_of_heat_capacity_that_carries_half_the_heat": 1.5}, "heat_carriers_along_the_best_direction": {"median_speed_km_per_s": 1.5, "median_lifetime_ps": 5.4, "percent_of_heat_capacity_that_carries_half_the_heat": 1.2}, "heat_carriers_along_the_worst_direction": {"median_speed_km_per_s": 1.7, "median_lifetime_ps": 8.0, "percent_of_heat_capacity_that_carries_half_the_heat": 0.3}, "frequency_below_which_heat_is_carried_cm-1": {"50%": 39, "90%": 315}, "percent_of_heat_by_frequency_cm-1": {"0 to 50": 62, "50 to 100": 19, "100 to 150": 6, "150 to 200": 0, "200 to 250": 0, "250 to 300": 0, "300 to 350": 5, "350 to 400": 5, "over 400": 1}, "percent_of_heat_by_branch": {"1": 13, "2": 20, "3": 20, "4": 3, "5": 8, "6": 3, "7 to 42": 33}, "modes_that_carry_the_most_heat": [{"branch": 3, "at": "q = (1/11, 0, 0)", "equivalent_wavevectors": 2, "frequency_cm-1": 21, "speed_km_per_s": 4.4, "lifetime_ps": 71, "percent_of_heat": 6.7}, {"branch": 2, "at": "q = (1/11, 0, 1/5)", "equivalent_wavevectors": 4, "frequency_cm-1": 18, "speed_km_per_s": 2.3, "lifetime_ps": 48, "percent_of_heat": 2.8}, {"branch": 3, "at": "q = (0, 0, 1/5)", "equivalent_wavevectors": 2, "frequency_cm-1": 21, "speed_km_per_s": 3.4, "lifetime_ps": 32, "percent_of_heat": 2.6}, {"branch": 3, "at": "q = (1/11, 0, 1/5)", "equivalent_wavevectors": 4, "frequency_cm-1": 26, "speed_km_per_s": 3.3, "lifetime_ps": 17, "percent_of_heat": 2.0}, {"branch": 2, "at": "q = (1/11, 1/5, 0)", "equivalent_wavevectors": 4, "frequency_cm-1": 16, "speed_km_per_s": 2.1, "lifetime_ps": 38, "percent_of_heat": 1.9}, {"branch": 3, "at": "q = (1/11, 1/5, 0)", "equivalent_wavevectors": 4, "frequency_cm-1": 28, "speed_km_per_s": 3.8, "lifetime_ps": 11, "percent_of_heat": 1.7}, {"branch": 2, "at": "q = (1/11, 1/5, 1/5)", "equivalent_wavevectors": 8, "frequency_cm-1": 20, "speed_km_per_s": 2.4, "lifetime_ps": 14, "percent_of_heat": 1.5}, {"branch": 1, "at": "q = (1/11, 0, 0)", "equivalent_wavevectors": 2, "frequency_cm-1": 8, "speed_km_per_s": 1.6, "lifetime_ps": 110, "percent_of_heat": 1.4}], "heat_capacity_weighted_anharmonic_linewidth_percent_of_frequency": 2.5, "cubic_forces_at_classical_thermal_displacements_percent_of_harmonic": 18, "four_phonon_percent_of_heat_carrying_phonons_scattering": 18, "tunnelling_percent_of_conductivity": 10}, "structure": {"cell": {"a": 6.496, "b": 11.502, "c": 11.281}, "sites": [["Sr", "4a", 0, 0, 0.25], ["Al", "8l", 0.0169, 0.2553, 0], ["Te", "8l", 0.2449, 0.9217, 0], ["Se", "8k", 0.25, 0.25, 0.1651]], "relaxed_in": "r²SCAN+rVV10", "starting_structure": "a calculated one, made by putting other elements into a structure from the Materials Project or the Crystallography Open Database and relaxing it with the learned potential PET-OMat"}, "ground_state": {"method": "r²SCAN+rVV10", "program": "dft", "energy_above_hull_meV_per_atom": 27, "magnetic_order": "none"}, "notes_on_the_results": {"notes": ["The conductivity would be 22% higher without four-phonon scattering, and 1% lower in the relaxation-time approximation.", "Our own correction for the longest sound waves, which phono3py's mesh samples poorly, gives 10% of the conductivity.", "The grains' walls are taken to scatter every phonon. The conductivity in grains includes 0.11 W/(m K) of tunnelling, which was calculated again with the walls' scattering added to the modes' widths. The values by axis within one grain include tunnelling.", "Tunnelling isn't calculated again for the mean values without four-phonon scattering and with one isotope of each element, but is held at 0.11 W/(m K).", "By the fitted force constants, the lowest optical mode at Γ is 27 cm⁻¹, moving the atoms mostly along b, with 57% of its kinetic energy on Te, 26% on Se and 11% on Al; and the lowest mode of the waves that double the cell, at q = (0, 0, 1/2), is 15 cm⁻¹, moving the atoms mostly along b, with 47% of its kinetic energy on Te, 25% on Se and 18% on Sr. Under 40 cm⁻¹ the fit can be off by tens of cm⁻¹, and can hide a weak instability. A mode can be low because its atoms are heavy, so these shares needn't show which atom is held most loosely.", "A separate calculation of its harmonic spectrum, by frozen waves, found no imaginary mode at its own wavevectors."]}, "run_times": {"this_property": ["Drawing of randomly displaced supercells: 1 s on 4 vCPUs (Intel Xeon).", "r²SCAN+rVV10 single point, 104 runs: from 10 s (42 atoms, 6 k-points) to 91 s (70 atoms, 16 k-points) on 16 vCPUs (AMD EPYC), summing to 38 min.", "r²SCAN DFPT permittivity and Born charges with their ground state (14 atoms, 48 k-points, further k-points of its own for the field's response): 41 s on 16 vCPUs (AMD EPYC).", "phono3py and FourPhonon, phonon Boltzmann transport with three-phonon scattering and randomly sampled four-phonon processes, after a fit of force constants to given forces (14 atoms, 550 three-phonon q-points): 4.0 min on 16 vCPUs (AMD EPYC).", "Together these used 11 vCPU-hours."]}}